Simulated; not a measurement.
{"formula": "NaNiRhCl6", "space_group": "P-31c", "property": "effective masses", "method": {"name": "r²SCAN+U without spin–orbit coupling or phonons, as the bare bands' conductivity masses, averaged over each edge's carriers at 300 K", "program": "The DFT code and BoltzTraP2 26.3.1"}, "notes": ["A carrier's mass is the harmonic mean over directions.", "The distance to the next band is the least at one k-point, among the states within 0.1 eV of the edge.", "A density-of-states mass is that of one band with both spins which would hold as many carriers.", "The moments are held in their order, which a real crystal may have lost at 300 K. Another order, even of nearly the same energy, can halve or double a heavy mass.", "These masses can depend strongly on the U, and with the same U two codes differed by a quarter in one of our tests. Real carriers in such a crystal may hop as small polarons, which are left out.", "Coordinates of k are in the reciprocal axes of the conventional cell.", "The remaining notes are on the crystal's structure and ground state.", "In our tests on five chlorides and bromides, the gap in r²SCAN with a U was up to 1.5 eV too narrow.", "r²SCAN+U can choose the wrong magnetic order, or give one to a crystal that really has none."], "caution": "Some of these results are doubtful; see the notes after them.", "values": {"electron_mass_mₑ": 13, "electron_masses_by_direction_mₑ": {"in the ab plane": 12, "along c": 16}, "electron_density_of_states_mass_mₑ": 16, "effective_density_of_conduction_states_at_300_K_per_cm3": 1.6e+21, "conduction_bottom_at": "near k = (0.4, −0.19, 0.35)", "distance_to_the_next_conduction_band_of_its_spin_eV": 0.0, "distance_to_the_conduction_bottom_of_the_other_spin_eV": 0.01, "hole_mass_mₑ": 4.9, "hole_masses_by_direction_mₑ": {"in the ab plane": 5.2, "along c": 4.4}, "hole_density_of_states_mass_mₑ": 9.2, "effective_density_of_valence_states_at_300_K_per_cm3": 7e+20, "valence_top_at": "near k = (0.5, 0, 0.33)", "distance_to_the_next_valence_band_of_its_spin_eV": 0.0, "distance_to_the_valence_top_of_the_other_spin_eV": 0.03}, "structure": {"cell": {"a": 6.145, "c": 12.241}, "sites": [["Na", "2b", 0, 0, 0], ["Ni", "2c", "1/3", "2/3", 0.25], ["Rh", "2d", "2/3", "1/3", 0.25], ["Cl", "12i", 0.0076, 0.3645, 0.6408]], "relaxed_in": "r²SCAN+U (U = 2.4 eV on Ni)", "starting_structure": "a calculated one from the Alexandria database"}, "ground_state": {"method": "r²SCAN+U", "program": "dft", "energy_above_hull_meV_per_atom": 13, "magnetic_order": "ferromagnetic", "kind_of_order_is_decided_in_this_method": false}, "notes_on_the_results": {"notes": ["The remaining notes are on the crystal's structure and ground state.", "The magnetic order is undecided, since the lowest states are too close to rank with confidence."], "on_the_method": {"known_error": "We have no test on magnets or on bands as narrow as its electrons' and holes', whose masses depend strongly on the functional and the U, and whose real carriers often hop as small polarons."}}, "run_times": {"this_property": ["r²SCAN+U single point with band energies, 6 runs (18 atoms, 108 k-points, spin-polarised): from 8 s (bands at 28 k-points) to 4.4 min (bands at 320 k-points) on 16 vCPUs, summing to 7.2 min.", "BoltzTraP2, band interpolation and Boltzmann transport (18 atoms, 20 bands, 266 irreducible k-points): 8 s on 4 vCPUs (Intel Xeon).", "Together these used 1.9 vCPU-hours."]}}